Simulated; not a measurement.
{"material": "amorphous Sb₄₈Ge₁₆Se₂₀Te₁₆", "family": "selector and phase-change alloys", "design": {"base": "Sb", "second": "Se", "second_percent": 20, "third": "Ge", "third_percent": 16, "fourth": "Te", "fourth_percent": 16}, "nominal_atomic_percent": {"Ge": 16.0, "Sb": 48.0, "Se": 20.0, "Te": 16.0}, "method": "One cell of this glass, which learned potentials quenched from the melt and DFT then relaxed. One cell's values scatter about the glass's. The melts were cooled under a load, which was chosen to bring six trial glasses near their measured densities. So fast a quench leaves more disorder than a real glass has, and the composition may really crystallise or unmix. VASP then calculated the cells in r²SCAN+rVV10 at one k-point, without spin. A cell counts as relaxed if no force is over 0.15 eV/Å. A learned potential proposes how the ions follow a strain or a field, and directions in which it slides are pinned. That can leave one cell's modulus a fifth too high. The moduli are Voigt's averages, an upper bound. Neighbours are counted within 0.4 Å of the sum of their covalent radii but not across four-membered rings, and their means are over the atoms. The mean bond length averages each kind of bond's median. The formation energy is from the elements' crystals and molecules, whose runs had their own cutoff and k-meshes, with no correction. The electrons' responses are plain r²SCAN's. The spectrum is of independent electrons on a finer mesh, with the empty bands raised by HSE06's shift. Tauc's line is fitted where α is 100,000 to 400,000 per cm. The index is at 1550 nm, from that spectrum alone. The index leaves out the defects' absorption, below the Tauc gap or under 0.25 eV in r²SCAN. A nearly gapless cell's index can be a fifth from the others'.", "check_against_measurements": {"summary": "Against measurements on chalcogenide films and glasses, this method's mean error, and its root-mean-square error in a change, were: density 3% low and 4% (32 cases, and 1 with no value); Young's modulus 14% low and 20% (32 cases); index 7% high and 11% (18 cases); dielectric constant κ 4% high and 24% (8 cases, and 2 with no value); Tauc gap 22% low and 29% (27 cases). Over amorphous materials of all sorts, they were 1% high and 2% for 50 bond lengths, and 1% high and 13% for 53 coordination numbers. Between like materials the Tauc gap did no better than predicting no change. There were too few cases to judge dielectric constant κ. No formation energy or thermal conductivity was compared.", "properties": {"density": {"bar": "met", "least_change_taken_as_resolved": "10%"}, "Young's modulus": {"bar": "missed, with an error in a change of 20%, against a bar of 13% and 44% for predicting no change", "least_change_taken_as_resolved": "22%"}, "refractive index": {"bar": "missed, with an error in a change of 11%, against a bar of 3.5% and 22% for predicting no change", "least_change_taken_as_resolved": "13%"}, "mean bond length": {"bar": "missed, with an error in a change of 2.7% among films, against a bar of 2% and 22% for predicting no change", "least_change_taken_as_resolved": "4%"}, "mean coordination number": {"bar": "missed, with an error in a change of 13% (15% among films), against a bar of 10% and 69% for predicting no change", "least_change_taken_as_resolved": "17%"}}, "failed": {"Tauc gap, between like materials": "an error in a change of 29%, against a bar of 9% and 24% for predicting no change"}}, "atoms_in_the_cell": {"Ge": 16, "Sb": 48, "Se": 20, "Te": 16}, "density_g_per_cm3": 5.68, "youngs_modulus_gpa": 25.812, "mean_coordination": 2.94, "mean_bond_length_angstrom": 2.76, "formation_energy_ev_per_atom": 0.008, "bulk_modulus_gpa": 23.043, "shear_modulus_gpa": 9.827, "failures": [], "structure_from_the_learned_potential": {"cubic_cell_side_angstrom": 14.558, "positions_angstrom": {"Ge": [[0.075, 11.568, 10.841], [9.631, 3.245, 1.427], [10.95, 3.373, 13.858], [2.573, 11.889, 1.662], [13.251, 2.564, 13.881], [5.042, 9.358, 3.533], [13.774, 3.771, 6.777], [11.085, 11.055, 14.38], [2.303, 4.641, 9.123], [12.529, 2.084, 3.497], [13.584, 3.231, 11.408], [9.866, 3.789, 5.903], [1.99, 14.492, 5.909], [4.848, 10.933, 1.595], [14.477, 13.544, 7.36], [6.241, 7.054, 0.309]], "Sb": [[5.085, 4.42, 10.393], [13.741, 7.046, 9.995], [13.332, 14.528, 0.166], [11.048, 13.632, 13.159], [3.003, 5.558, 3.844], [1.116, 11.639, 3.866], [1.002, 13.36, 12.593], [13.308, 7.604, 2.035], [2.009, 8.416, 0.431], [2.111, 2.572, 13.379], [6.862, 12.655, 1.892], [4.371, 1.707, 11.852], [11.66, 14.317, 2.573], [8.616, 13.54, 6.079], [12.854, 0.128, 9.185], [9.298, 10.824, 7.185], [9.044, 11.853, 9.857], [14.109, 9.969, 6.552], [9.615, 5.019, 10.351], [9.65, 7.852, 13.689], [6.845, 7.11, 7.821], [6.506, 4.22, 4.589], [2.807, 8.859, 9.102], [7.275, 4.435, 1.734], [2.725, 14.515, 1.344], [0.475, 2.866, 2.922], [5.205, 0.375, 2.814], [8.864, 7.778, 9.759], [3.575, 9.18, 5.836], [7.471, 1.794, 11.839], [0.514, 0.941, 10.769], [6.117, 3.214, 7.911], [3.213, 0.373, 9.559], [12.037, 12.354, 10.679], [6.015, 2.127, 0.612], [3.39, 12.489, 11.118], [10.524, 7.921, 7.394], [9.245, 14.534, 8.746], [6.368, 0.463, 8.943], [8.927, 8.309, 2.97], [7.402, 4.624, 12.149], [1.133, 6.828, 7.904], [7.325, 10.652, 12.543], [7.257, 13.341, 13.634], [6.455, 9.941, 7.08], [4.459, 13.815, 13.43], [3.722, 3.906, 0.825], [10.799, 10.27, 4.049]], "Se": [[8.667, 3.559, 8.239], [14.301, 4.185, 0.801], [6.097, 13.622, 6.624], [12.471, 8.505, 5.016], [3.138, 12.246, 5.387], [8.935, 10.182, 0.675], [4.358, 5.838, 13.793], [11.501, 9.39, 12.681], [1.233, 10.892, 14.531], [1.147, 11.798, 8.666], [14.284, 7.474, 14.194], [12.775, 12.189, 6.225], [8.104, 2.235, 4.991], [11.115, 4.001, 3.139], [1.013, 2.848, 8.014], [3.934, 6.54, 6.063], [0.781, 14.358, 3.685], [10.657, 6.872, 1.356], [7.138, 10.117, 4.478], [5.385, 7.109, 2.702]], "Te": [[12.399, 1.61, 6.054], [1.495, 8.506, 3.252], [1.241, 4.816, 11.733], [4.992, 9.582, 13.884], [5.002, 7.4, 10.242], [12.741, 10.465, 1.9], [10.393, 1.829, 11.795], [1.085, 9.129, 11.432], [9.226, 0.686, 1.552], [12.077, 5.279, 8.149], [6.106, 11.352, 10.012], [12.544, 9.409, 8.931], [11.517, 5.657, 12.671], [3.856, 2.935, 4.598], [0.062, 5.153, 4.651], [8.768, 6.445, 5.374]]}}, "structure_relaxed_by_dft": {"cubic_cell_side_angstrom": 14.592, "positions_angstrom": {"Ge": [[0.028, 11.637, 10.927], [9.712, 3.22, 1.492], [10.985, 3.447, 13.952], [2.738, 11.819, 1.925], [13.292, 2.578, 13.937], [5.243, 9.338, 3.699], [14.328, 3.694, 7.285], [11.09, 11.022, 14.508], [2.521, 4.907, 9.173], [12.587, 1.945, 3.644], [13.742, 3.231, 11.392], [9.91, 3.717, 5.686], [1.426, 0.125, 5.788], [5.044, 10.941, 1.785], [14.247, 13.563, 7.412], [6.348, 7.223, 0.428]], "Sb": [[5.189, 4.388, 10.141], [13.503, 6.883, 9.807], [13.416, 14.57, 0.29], [11.067, 13.63, 13.397], [2.755, 5.472, 3.771], [1.431, 11.484, 4.273], [0.918, 13.455, 12.735], [13.377, 7.391, 2.102], [1.931, 8.385, 0.193], [2.345, 2.638, 13.235], [6.993, 12.759, 2.043], [4.474, 1.852, 11.482], [11.757, 14.207, 2.696], [9.013, 13.58, 6.114], [12.666, 0.062, 9.313], [9.272, 11.08, 7.586], [8.798, 12.369, 10.119], [13.977, 9.961, 6.664], [9.653, 4.983, 10.208], [9.54, 7.788, 13.667], [6.566, 7.444, 8.057], [6.455, 4.297, 4.474], [2.622, 9.01, 9.058], [7.397, 4.501, 1.672], [2.881, 14.406, 1.288], [0.501, 2.53, 2.909], [5.29, 0.489, 2.765], [8.806, 7.765, 9.852], [3.509, 9.261, 5.751], [7.653, 1.626, 11.549], [0.455, 0.876, 10.716], [6.102, 3.301, 7.59], [3.106, 0.21, 9.484], [11.964, 12.308, 10.849], [6.078, 2.219, 0.505], [3.371, 12.581, 11.416], [10.374, 7.935, 7.363], [9.041, 0.417, 8.823], [6.199, 0.446, 8.428], [8.998, 8.133, 2.95], [7.465, 4.424, 11.989], [1.034, 6.834, 7.874], [7.411, 10.716, 12.707], [7.322, 13.381, 13.83], [6.477, 10.298, 7.253], [4.548, 14.108, 13.515], [3.854, 4.069, 0.645], [10.857, 10.114, 4.052]], "Se": [[8.618, 3.691, 8.05], [14.511, 4.063, 0.865], [6.431, 13.659, 6.186], [12.529, 8.376, 5.087], [3.126, 12.822, 5.688], [8.952, 10.136, 0.693], [4.641, 5.985, 13.678], [11.352, 9.46, 12.702], [1.318, 10.977, 0.174], [1.078, 11.956, 8.747], [14.195, 7.42, 14.208], [12.587, 12.115, 6.286], [8.031, 2.243, 4.831], [11.293, 3.935, 3.152], [2.028, 2.901, 7.934], [3.725, 6.628, 5.906], [0.274, 13.887, 3.715], [10.579, 6.765, 1.268], [7.348, 9.944, 4.724], [5.275, 7.134, 2.715]], "Te": [[12.58, 1.694, 6.239], [1.396, 8.259, 2.989], [1.343, 4.874, 11.753], [5.079, 9.677, 14.036], [4.813, 7.7, 10.328], [12.77, 10.295, 1.97], [10.523, 1.796, 11.947], [0.914, 9.133, 11.438], [9.343, 0.645, 1.599], [11.973, 5.584, 7.723], [6.018, 11.458, 10.226], [12.353, 9.361, 9.023], [11.451, 5.693, 12.661], [3.913, 2.875, 4.444], [0.07, 4.75, 4.73], [8.811, 6.321, 5.233]]}}, "run_times": ["melt and quench on a learned NEP in LAMMPS, and an anneal on PET-MAD-S 1.6, 6 runs (100 atoms): 664 to 714 s each on 4 vCPUs (Intel Xeon).", "r²SCAN+rVV10 relaxation in VASP, 6 runs (100 atoms): 530 to 1,552 s each on 16 vCPUs (AMD EPYC, Intel Xeon).", "r²SCAN response to a field in VASP, with no result, 2 runs: 117 to 127 s each on 16 vCPUs (AMD EPYC).", "r²SCAN+rVV10 elastic constants in VASP, 6 runs (100 atoms): 769 to 1,383 s each on 16 vCPUs (AMD EPYC, Intel Xeon).", "HSE06 levels in VASP, 4 runs (100 atoms): 166 to 243 s each on 16 vCPUs (AMD EPYC, Intel Xeon).", "r²SCAN optical spectrum in VASP, 4 runs (100 atoms): 411 to 820 s each on 16 vCPUs (AMD EPYC).", "r²SCAN response to a field in VASP, 2 runs (100 atoms): 2,710 to 3,584 s each on 16 vCPUs (AMD EPYC).", "r²SCAN+rVV10 force constants in VASP, 2 runs (100 atoms): 508 to 542 s each on 16 vCPUs (AMD EPYC, Intel Xeon)."]}